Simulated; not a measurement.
{"formula": "Zr2Pt9Al", "space_group": "P4/mmm", "property": "relaxed structure and formation energy", "method": {"name": "r²SCAN", "program": "our DFT code", "known_error": "On alloys and other crystals with few anions or none in our tests, it missed measured formation enthalpies by 0.05 eV per atom and volumes by 1.5% on average. Its competing phases and elements may have used any of our builds. Put on one zero, their energies agreed within 0.13 meV per atom in nine of ten, but about one magnetic run in fifty ended in another state."}, "notes": ["A learned potential took the relaxation's first steps, and DFT finished it. No distortion of lower symmetry was looked for, except any that an order of spins or orbitals brings, so the crystal may be unstable against one.", "The values with spin–orbit coupling rest on a further run, with no atom moved. All the others leave it out. In our tests on six compounds, our DFT code and VASP differed by 0.01 eV per atom on average in the coupling's effect on the formation energy.", "The hull is built from a list of measured and predicted phases of these elements, in the same method. Most of those were relaxed by a learned potential and then loosely by DFT, which in a few left the potential's cell as it was.", "In our tests the cohesive energies of 22 transition metals missed by 0.4 eV per atom on average, and a compound carries its elements' errors in proportion.", "The states at the Fermi level are averaged over about 0.1 eV.", "A label such as Pt1 counts that element's sites, in the structure's order.", "The formation energy is relative to ω-Zr (lower in r²SCAN than its usual form), fcc Pt and fcc Al.", "Our list of phases has no other structure of this formula, so none was compared."], "structure": {"cell": {"a": 3.988, "c": 11.889}, "sites": [["Zr", "2g", 0, 0, 0.3281], ["Pt", "1c", 0.5, 0.5, 0], ["Pt", "2e", 0, 0.5, 0.5], ["Pt", "2h", 0.5, 0.5, 0.3303], ["Pt", "4i", 0, 0.5, 0.1608], ["Al", "1a", 0, 0, 0]], "relaxed_in": "r²SCAN", "before_relaxation": {"source": "a calculated one from the Alexandria database", "space_group": "P4/mmm", "cell": {"a": 4.018, "c": 11.981}, "sites": [["Zr", "2g", 0, 0, 0.3276], ["Pt", "1c", 0.5, 0.5, 0], ["Pt", "2e", 0, 0.5, 0.5], ["Pt", "2h", 0.5, 0.5, 0.33], ["Pt", "4i", 0, 0.5, 0.1606], ["Al", "1a", 0, 0, 0]]}}, "values": {"formation_energy_eV_per_atom": -0.994, "energy_above_hull_meV_per_atom": 0, "cohesive_energy_eV_per_atom": 6.5, "band_gap_eV": 0.0, "states_at_fermi_level_per_eV_per_atom": 0.32, "unenhanced_sommerfeld_coefficient_mJ_per_K2_per_mol_of_atoms": 0.74, "density_g_per_cm3": 17.26, "volume_Å3_per_atom": 15.76, "magnetic_order": "none", "formation_energy_with_spin_orbit_eV_per_atom": -0.963, "band_gap_with_spin_orbit_eV": 0.0, "states_at_fermi_level_with_spin_orbit_per_eV_per_atom": 0.33, "dimensions_of_bonding": 3, "is_polar": false, "nearest_neighbours_Å": {"Pt–Al": 2.76, "Pt–Pt": 2.76, "Zr–Pt": 2.82}, "neighbours": {"Zr": "12 Pt (8 at 2.82 and 4 at 2.86 Å) [cuboctahedron]", "Pt1": "8 Pt at 2.76 Å and 4 Al at 2.82 Å [cuboctahedron]", "Pt2": "8 Pt (4 at 2.82 and 4 at 2.84 Å) and 4 Zr at 2.86 Å [cuboctahedron]", "Pt3": "4 Zr at 2.82 Å and 8 Pt at 2.84 Å [cuboctahedron]", "Pt4": "8 Pt (2 at 2.76, 4 at 2.82 and 2 at 2.84 Å), 2 Al at 2.76 Å and 2 Zr at 2.82 Å [cuboctahedron]", "Al": "12 Pt (8 at 2.76 and 4 at 2.82 Å) [cuboctahedron]"}, "shortest_distances_of_other_pairs_Å": {"Zr–Al": 3.9, "Zr–Zr": 3.99, "Al–Al": 3.99}, "lowest_mixture_of_other_formulas": [{"formula": "ZrPt6Al", "space_group": "P4/mmm", "share_of_atoms": 0.667, "formation_energy_eV_per_atom": -0.929, "structure_is_from": "Alexandria"}, {"formula": "ZrPt3", "space_group": "P6_3/mmc", "share_of_atoms": 0.333, "formation_energy_eV_per_atom": -1.119, "structure_is_from": "the Materials Project"}], "energy_above_that_mixture_meV_per_atom": -2}, "notes_on_the_results": {"notes": ["The relaxed crystal is itself among the listed phases, one from Alexandria.", "No lower state came from starting with parallel spins."]}, "run_times": {"relaxation_and_ground_state": ["The learned potential PET-MAD, first guess at the structure, which DFT may not use (12 atoms): 10 s on 4 vCPUs (Intel Xeon).", "Our DFT code, r²SCAN single point, 5 runs (12 atoms): from 10 s (243 k-points, light settings) to 21 s (486 k-points) on 4 vCPUs (AMD EPYC), summing to 81 s.", "Our DFT code, r²SCAN relaxation (12 atoms, 196 k-points, 5 steps): 9 s on 16 vCPUs (AMD EPYC).", "Our DFT code, r²SCAN single point with band energies (12 atoms, 256 k-points, bands at 126 k-points): 12 s on 16 vCPUs (AMD EPYC).", "Our DFT code, r²SCAN single point with density of states (12 atoms, 150 k-points, 1,200-point k-mesh for the density of states): 11 s on 16 vCPUs (AMD EPYC).", "Our DFT code, r²SCAN+SOC single point with density of states (12 atoms, 150 k-points, 1,200-point k-mesh for the density of states): 41 s on 16 vCPUs (AMD EPYC).", "Together these used 26 vCPU-minutes."]}}